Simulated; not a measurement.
{"formula": "LiSrBS3", "space_group": "Pnma", "property": "Seebeck coefficient against doping and temperature", "of": {"carriers": "holes"}, "method": {"name": "Boltzmann equation at a constant relaxation time, on r²SCAN's bands with spin–orbit coupling", "program": "The DFT code and BoltzTraP2 26.3.1", "known_error": "In our only tests with gaps over 1 eV in r²SCAN, on three oxides and TiCoSb, whose gaps reach 2.2 eV, it fell short of all 14 measured coefficients, typically by a third. Our checks add no k-points between the lines that a note describes, so a value can occasionally be off by several times what they show, above all where many bands cross near an edge, as in a supercell."}, "notes": ["Each mass is that of one parabolic band with as many holes and the same conductivity or Seebeck coefficient.", "While one sign of carrier conducts, the coefficient depends on how the relaxation time changes with energy, and not on its length. The second set of values has scattering in proportion to the density of states, which in doped crystals missed measurements by more, nearly always falling short, and sometimes had the wrong sign.", "The highest power factor is sought among the dopings of 10¹⁷ to 10²¹ per cm³ that give the coefficient the carriers' own sign, and leave the Fermi level within 0.5 eV of the gap.", "Doping only moves the Fermi level in the static crystal's bands, which is crude at 10²¹ per cm³. Phonon drag and polarons are left out, and whether the crystal can be so doped or so heated isn't calculated.", "The remaining notes are on the crystal's structure and ground state.", "The gap in r²SCAN is typically 20 to 30% too narrow, by our tests."], "caution": "Some of these results are doubtful; see the notes after them.", "values": {"net_doping_per_cm3": [1e+18, 1e+19, 1e+20, 1e+21], "seebeck_coefficient_microvolt_per_K": {"300 K": [678, 480, 287, 116], "600 K": [752, 554, 356, 160], "900 K": [779, 580, 382, 181]}, "seebeck_coefficient_with_scattering_by_density_of_states_microvolt_per_K": {"300 K": [601, 404, 217, 101], "600 K": [729, 531, 336, 165], "900 K": [776, 577, 380, 188]}, "seebeck_coefficient_by_axis_microvolt_per_K": {"a": {"300 K": [616, 418, 224, 42], "600 K": [680, 482, 284, 84], "900 K": [724, 525, 327, 136]}, "b": {"300 K": [691, 493, 300, 125], "600 K": [761, 563, 365, 167], "900 K": [784, 586, 387, 185]}, "c": {"300 K": [639, 441, 246, 50], "600 K": [686, 488, 289, 79], "900 K": [716, 518, 319, 117]}}, "conductivity_over_relaxation_time_1e18_per_ohm_m_s": {"300 K": [0.017, 0.17, 1.7, 15], "600 K": [0.014, 0.14, 1.4, 13], "900 K": [0.012, 0.12, 1.2, 12]}, "conductivity_over_relaxation_time_by_axis_1e18_per_ohm_m_s": {"a": {"300 K": [0.0058, 0.058, 0.53, 2.7], "600 K": [0.0028, 0.028, 0.26, 1.7], "900 K": [0.0018, 0.018, 0.17, 1.3]}, "b": {"300 K": [0.041, 0.41, 4.1, 39], "600 K": [0.037, 0.37, 3.7, 36], "900 K": [0.034, 0.34, 3.4, 33]}, "c": {"300 K": [0.0043, 0.042, 0.4, 2.5], "600 K": [0.0023, 0.023, 0.22, 1.5], "900 K": [0.0015, 0.015, 0.14, 1.1]}}, "fermi_level_below_the_valence_band_top_eV": {"300 K": [-0.13, -0.07, -0.01, 0.07], "600 K": [-0.33, -0.21, -0.09, 0.05], "900 K": [-0.54, -0.37, -0.19, 0.02]}, "conductivity_mass_in_electron_masses": {"300 K": [1.6, 1.7, 1.7, 1.9], "600 K": [2.0, 2.0, 2.0, 2.2], "900 K": [2.3, 2.3, 2.3, 2.4]}, "seebeck_mass_in_electron_masses": {"300 K": [4.2, 4.2, 4.3, 4.3], "600 K": [3.7, 3.7, 3.7, 3.4], "900 K": [3.0, 3.0, 3.0, 2.7]}, "highest_power_factor_over_relaxation_time_1e10_W_per_m_K2_s": {"300 K": 21, "600 K": 34, "900 K": 38}, "doping_at_that_power_factor_per_cm3": {"300 K": 6e+20, "600 K": 8e+20, "900 K": 9e+20}, "seebeck_coefficient_at_that_power_factor_microvolt_per_K": {"300 K": 156, "600 K": 183, "900 K": 188}, "gap_of_these_bands_eV": 2.76}, "structure": {"cell": {"a": 7.554, "b": 9.118, "c": 7.071}, "sites": [["Li", "4a", 0, 0, 0], ["Sr", "4c", 0.1422, 0.25, 0.4725], ["B", "4c", 0.2135, 0.25, 0.0385], ["S", "4c", 0.023, 0.25, 0.878], ["S", "8d", 0.1969, 0.5793, 0.6321]], "relaxed_in": "r²SCAN", "starting_structure": "a measured one from the Crystallography Open Database"}, "ground_state": {"method": "r²SCAN", "program": "dft", "energy_above_hull_meV_per_atom": 0, "magnetic_order": "none"}, "notes_on_the_results": {"notes": ["The bands have a gap of 2.76 eV, against a gap of 2.76 eV without spin–orbit coupling.", "Within 0.3 eV of their top, the valence bands have maxima at a point near k = (0.23, 0, 0) (2 valleys) and at Γ (one valley, 0.04 eV lower). Here k is in the reciprocal axes of the conventional cell. Valleys with a barrier of under 15 meV between them count as one. Where two bands cross, the interpolation can make the crossing look like a valley.", "The sums count the calculated bands' states within 1.2 eV of the band edges, with BoltzTraP2's limit on the Fermi function's argument (fd._FD_XMAX) set to 60. For the second set, our script finds the mean squared velocity at each energy in bins of 0.005 meV, on up to eight randomly shifted k-meshes.", "BoltzTraP2 interpolated the bands from 441 k-points that symmetry leaves distinct, and misses further points near the edges by about 1 meV. The crystal's lattice planes lie up to 9.1 Å apart, so each k-point near a band edge was put on a line of 16 across the zone, at right angles to those planes. As a check, the sums were repeated with lines of half as many, and with a Fourier series that is smoother from one line to the next, each time with other random shifts. That changes the given tables of Seebeck coefficients and conductivities by 3% or less, with a coefficient's size taken as at least 86 μV/K and at most 500.", "The values without an axis are for grains of all orientations side by side. It can conduct under 5% as well along a and along c as it does at best, so the coefficient there is of little use."]}, "run_times": {"this_property": ["r²SCAN+SOC single point with band energies, 2 runs (24 atoms, 24 k-points): 29 s (bands at 24 k-points) and 42 s (bands at 76 k-points) on 16 vCPUs.", "r²SCAN+SOC single point with band energies, 2 runs (24 atoms, 24 k-points): 3.5 min (bands at 188 k-points) and 5.2 min (bands at 187 k-points) on 16 vCPUs (Intel Xeon).", "BoltzTraP2, band interpolation and Boltzmann transport, 3 runs (24 atoms, 16 bands): from 11 s (245 irreducible k-points) to 15 s (441 irreducible k-points) on 4 vCPUs (AMD EPYC), summing to 38 s.", "BoltzTraP2, band interpolation and search for valleys (24 atoms, 16 bands, 72 irreducible k-points): 2 s on 4 vCPUs (Intel Xeon).", "Together these used 2.7 vCPU-hours."]}}